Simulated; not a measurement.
{"formula": "KVAsI6", "space_group": "P312", "property": "effective masses", "method": {"name": "r²SCAN+U+rVV10 without spin–orbit coupling or phonons, as the bare bands' conductivity masses, averaged over each edge's carriers at 300 K", "program": "The DFT code and BoltzTraP2 26.3.1"}, "notes": ["A carrier's mass is the harmonic mean over directions.", "The distance to the next band is the least at one k-point, among the states within 0.1 eV of the edge.", "The masses are averaged over magnetic domains.", "Spin–orbit coupling on its heavy atoms can change the masses markedly.", "The moments are held in their order, which a real crystal may have lost at 300 K. Another order, even of nearly the same energy, can halve or double a heavy mass.", "These masses can depend strongly on the U, and with the same U two codes differed by a quarter in one of our tests. Real carriers in such a crystal may hop as small polarons, which are left out.", "The remaining notes are on the crystal's structure and ground state.", "In our tests on five chlorides and bromides, the gap in r²SCAN with a U was up to 1.5 eV too narrow.", "With spin–orbit coupling a gap in r²SCAN+U+rVV10 is usually too narrow, so it needn't be nearer the real one than the gap without.", "r²SCAN+U+rVV10 can choose the wrong magnetic order, or give one to a crystal that really has none."], "caution": "Some of these results are doubtful; see the notes after them.", "structure": {"cell": {"a": 7.374, "c": 7.461}, "sites": [["K", "1a", 0, 0, 0], ["V", "1d", "1/3", "2/3", 0.5], ["As", "1f", "2/3", "1/3", 0.5], ["I", "6l", 0.0025, 0.3695, 0.7207]], "relaxed_in": "r²SCAN+U+rVV10 (U = 1 eV on V)", "starting_structure": "a calculated one from the Alexandria database"}, "values": {"electron_mass_mₑ": 1.3, "electron_masses_by_direction_mₑ": {"in the ab plane": 1.6, "along c": 0.93}, "electron_density_of_states_mass_mₑ": 3.8, "effective_density_of_conduction_states_at_300_K_per_cm3": 1.9e+20, "distance_to_the_next_conduction_band_of_its_spin_eV": 0.01, "hole_mass_mₑ": 7.9, "hole_masses_by_direction_mₑ": {"in the ab plane": 7.6, "along c": 8.4}, "hole_density_of_states_mass_mₑ": 9.1, "effective_density_of_valence_states_at_300_K_per_cm3": 6.9e+20, "distance_to_the_next_valence_band_of_its_spin_eV": 0.01}, "ground_state": {"method": "r²SCAN+U+rVV10", "program": "dft", "energy_above_hull_meV_per_atom": 42, "magnetic_order": "antiferromagnetic"}, "notes_on_the_results": {"notes": ["The magnetic cell is twice as large as the crystal's primitive cell. That folds the bands, so the next band can be the same one, brought from another wavevector.", "The remaining notes are on the crystal's structure and ground state.", "The spins lie 7.4 Å or more apart and hardly couple, so they would be paramagnetic at all but the lowest temperatures.", "The ground state's band edges weren't searched for again with spin–orbit coupling, so its gap with that may be too wide."], "on_the_method": {"known_error": "We have no test on magnets or on bands as narrow as its holes', whose masses depend strongly on the functional and the U, and whose real carriers often hop as small polarons."}}, "run_times": {"this_property": ["r²SCAN+U+rVV10 single point with band energies, 7 runs (18 atoms, 90 k-points, spin-polarised): from 48 s (bands at 2 k-points) to 16 min (bands at 320 k-points) on 16 vCPUs (Intel Xeon), summing to 43 min.", "BoltzTraP2, band interpolation and Boltzmann transport (18 atoms, 18 bands, 481 irreducible k-points): 10 s on 4 vCPUs (AMD EPYC).", "Together these used 12 vCPU-hours."]}}